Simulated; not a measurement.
{"formula": "Pt5InP", "space_group": "P4/mmm", "property": "relaxed structure and formation energy", "method": {"name": "r²SCAN", "program": "our DFT code", "known_error": "On alloys and other crystals with few anions or none in our tests, it missed measured formation enthalpies by 0.05 eV per atom and volumes by 1.5% on average."}, "notes": ["A learned potential took the relaxation's first steps, and DFT finished it. No distortion of lower symmetry was looked for, except any that an order of spins or orbitals brings, so the crystal may be unstable against one.", "The values with spin–orbit coupling rest on a further run, with no atom moved. All the others leave it out. In our tests on six compounds, our DFT code and VASP differed by 0.01 eV per atom on average in the coupling's effect on the formation energy.", "The hull is built from a list of measured and predicted phases of these elements, in the same method. Most of those were relaxed by a learned potential and then loosely by DFT, which in a few left the potential's cell as it was.", "In our tests the cohesive energies of 22 transition metals missed by 0.4 eV per atom on average, and a compound carries its elements' errors in proportion.", "The states at the Fermi level are averaged over about 0.1 eV.", "A label such as Pt1 counts that element's sites, in the structure's order.", "Our list of phases has no other structure of this formula, so none was compared."], "values": {"formation_energy_eV_per_atom": -0.511, "energy_above_hull_meV_per_atom": 0, "cohesive_energy_eV_per_atom": 5.39, "band_gap_eV": 0.0, "states_at_fermi_level_per_eV_per_atom": 0.18, "unenhanced_sommerfeld_coefficient_mJ_per_K2_per_mol_of_atoms": 0.42, "density_g_per_cm3": 16.88, "volume_Å3_per_atom": 15.76, "magnetic_order": "none", "formation_energy_with_spin_orbit_eV_per_atom": -0.466, "band_gap_with_spin_orbit_eV": 0.0, "states_at_fermi_level_with_spin_orbit_per_eV_per_atom": 0.18, "dimensions_of_bonding": 3, "is_polar": false, "nearest_neighbours_Å": {"Pt–P": 2.44, "Pt–In": 2.8}, "neighbours": {"Pt1": "4 In at 2.80 Å and 8 Pt at 2.88 Å [cuboctahedron]", "Pt2": "2 P at 2.44 Å (109° apart), 7 Pt (4 at 2.80, 1 at 2.84 and 2 at 2.88 Å) and 2 In at 2.88 Å", "In": "12 Pt (4 at 2.80 and 8 at 2.88 Å) [cuboctahedron]", "P": "8 Pt at 2.44 Å [PPt₈ cube]"}, "shortest_distances_of_other_pairs_Å": {"In–In": 3.96}, "lowest_mixture_of_other_formulas": [{"formula": "Pt8In2P", "space_group": "P4/mmm", "share_of_atoms": 0.786, "formation_energy_eV_per_atom": -0.483, "structure_is_by_analogy": true}, {"formula": "Pt5P2", "space_group": "C2/c", "share_of_atoms": 0.188, "formation_energy_eV_per_atom": -0.445, "structure_is_from": "the Materials Project"}, {"formula": "PtP2", "space_group": "Pa-3", "share_of_atoms": 0.027, "formation_energy_eV_per_atom": -0.794, "structure_is_from": "the Materials Project"}], "energy_above_that_mixture_meV_per_atom": -26}, "structure": {"cell": {"a": 3.963, "c": 7.025}, "sites": [["Pt", "1a", 0, 0, 0], ["Pt", "4i", 0, 0.5, 0.2976], ["In", "1c", 0.5, 0.5, 0], ["P", "1b", 0, 0, 0.5]], "relaxed_in": "r²SCAN", "before_relaxation": {"source": "a calculated one from the Materials Project", "space_group": "P4/mmm", "cell": {"a": 3.968, "c": 7.026}, "sites": [["Pt", "1a", 0, 0, 0], ["Pt", "4i", 0, 0.5, 0.2975], ["In", "1c", 0.5, 0.5, 0], ["P", "1b", 0, 0, 0.5]]}}, "notes_on_the_results": {"notes": ["The formation energy is relative to fcc Pt, tetragonal In and black P (measured enthalpies start from red P or else from white P, which lies higher).", "The relaxed crystal is itself among the listed phases, one from the Materials Project, and the Materials Project or the COD lists a sample in its space group.", "No lower state came from starting with parallel spins.", "Its electrons could fill whole bands, but these overlap the next by at least 1.45 eV."]}, "run_times": {"relaxation_and_ground_state": ["Our DFT code, r²SCAN single point, 5 runs (7 atoms): from 4 s (294 k-points, light settings) to 70 s (294 k-points, spin-polarised, light settings) on 4 vCPUs, summing to 1.9 min.", "Our DFT code, r²SCAN relaxation (7 atoms, 384 k-points, 5 steps): 69 s on 4 vCPUs (Intel Xeon).", "Our DFT code, r²SCAN single point with band energies (7 atoms, 384 k-points, bands at 205 k-points): 35 s on 4 vCPUs (Intel Xeon).", "Our DFT code, r²SCAN single point with density of states (7 atoms, 216 k-points, 1,728-point k-mesh for the density of states): 11 s on 4 vCPUs (AMD EPYC).", "Our DFT code, r²SCAN+SOC single point with density of states (7 atoms, 216 k-points, 1,728-point k-mesh for the density of states): 31 s on 16 vCPUs (AMD EPYC).", "Together these used 23 vCPU-minutes."]}}